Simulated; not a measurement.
{"formula": "HfSiO4", "space_group": "I4_1/amd", "property": "point defect", "of": {"defect": "interstitial Na"}, "method": {"name": "DD-RSH-CAM supercell at one k-point, with the atoms relaxed from where r²SCAN left them after a search in PBEsol, and corrected for its size, with r²SCAN's changes of energy in a larger supercell of 252 atoms", "program": "VASP 6.6.1, with our DFT code for the band gap and the permittivities, and pydefect 0.10.1 for the correction", "known_error": "This sort of defect wasn't checked systematically, but donors' levels deeper than 0.1 eV were 0.4 eV from measured ones on average, and anion vacancies' 0.2 eV; those tests had no larger supercell and no relaxation in the hybrid. This method failed a later check on impurities of many sorts, though it would have passed without the cases in Ge. It missed 6 of 24 measured levels, and we allowed at most a fifth. With each missed one put at a band edge, it was off by 19% of the gap on average, and a guess of mid-gap by 28%. That leaves out 82 more, which it hadn't settled or hadn't been run for. Of the 17 in hosts other than Ge it missed 3, and was off by 14%, against that guess's 25%."}, "notes": ["Only its likeliest places were calculated, so a lower one may have been missed.", "The remaining notes are on the crystal's structure and ground state.", "The gap in r²SCAN is typically 20 to 30% too narrow, by our tests."], "caution": "Some of these results are doubtful; see the notes after them.", "values": {"stable_charges": null, "transition_levels": null}, "structure": {"origin_choice": 2, "cell": {"a": 6.582, "c": 5.971}, "sites": [["Hf", "4a", 0, 0.75, 0.125], ["Si", "4b", 0, 0.25, 0.375], ["O", "16h", 0, 0.0654, 0.1949]], "relaxed_in": "r²SCAN", "starting_structure": "a measured one from the Crystallography Open Database"}, "ground_state": {"method": "r²SCAN", "program": "our DFT code", "energy_above_hull_meV_per_atom": 0, "magnetic_order": "none"}, "notes_on_the_results": {"notes": ["Charges from +1 to −1 were calculated, in a supercell of 96 atoms whose images lie 11.1 Å apart. There, at one mean-value k-point, away from Γ, VASP relaxed 13 defect structures with PBEsol, and then, with r²SCAN, the best at each charge that the defect held. A relaxation stops, often at its first step in the second functional, once it is predicted to gain under 4 meV more in the first or 8 meV in the second, and that gain is counted. One that runs out of steps may have up to 50 meV left. The size correction (after Kumagai and Oba) uses a static permittivity of 11.6.", "VASP then relaxed the perfect cell and three of the defect's structures in DD-RSH-CAM, on the same lattice. The perfect cell's atoms moved by up to 0.01 Å, which gained 0.12 eV, and the defect's structures were given the same moves beforehand. The valence-band top is the perfect cell's highest level, moved by r²SCAN's step from its k-point to the true top. The gap of 8.92 eV is DD-RSH-CAM's by our DFT code on r²SCAN's structure, less the 0.03 eV by which relaxing narrowed it at the cell's k-point. These values leave out spin–orbit coupling, which hardly changes the ground state's gap. DD-RSH-CAM's share of exact exchange falls from 100% at short range to 27% at long range, which is the inverse of the crystal's electronic permittivity, and is half way between at 0.3 Å. Where a band edge is made of d levels whose shell isn't full, DD-RSH-CAM's gap can be far too wide: by 1 to 3 eV in the monoxides from MnO to NiO (Liu et al., 2020, J. Phys.: Condens. Matter 32, 015502). In our tests it is 0.7 eV too wide in TiO₂, whose shell is empty, and in LiCoO₂, whose cobalt has no moment, it is 6.5 eV where HSE06 gives 4.2.", "With r²SCAN, VASP also relaxed the states that are stable or nearly so in a larger supercell, of 252 atoms whose images lie 14.5 Å apart, and corrected them likewise. That changed their energies by −0.03 eV at +1, −0.02 eV at 0 and +0.02 eV at −1. DD-RSH-CAM wasn't run in that cell, and its energies at those charges are given the same changes.", "Its levels in DD-RSH-CAM aren't settled, since not every run finished soundly.", "Counting from the valence-band top, the study from r²SCAN's energies, in HSE06's gap of 7.2 eV, has (+1/0) at 6.32 eV. That puts (+1/0) 0.92 eV below HSE06's conduction-band bottom.", "These further numbers aren't settled. DD-RSH-CAM has only a state at a charge of +1, and so no level.", "This defect has settled charges or levels only in r²SCAN, so no other functional confirms them.", "Across a series of dopants between the atoms in this crystal, r²SCAN, HSE06 and DD-RSH-CAM agree on the trend of the levels that all three give as values. Among 6 dopants, 15 pairs of those levels have the same charges and lie at least 5% of the gap apart in some functional, and all three put 15 of these pairs in the same order. That leaves out any level that one of them doesn't settle, on which they may agree less. On whether a dopant can turn positive, negative, both or neither anywhere in the gap, they agree for 5 of the 5 whose stable charges all three give."]}, "run_times": {"this_property": ["Our DFT code, r²SCAN DFPT permittivity and Born charges with their ground state (12 atoms, 4×4×4 k-mesh, further k-points of its own for the field's response): 7 s on 4 vCPUs (AMD EPYC 9R45).", "Our DFT code, RPA@r²SCAN dielectric matrix at one q-point with its ground state (12 atoms, 4 k-points, 1,161 empty bands, 150 eV screening cutoff): 13 s on 16 vCPUs (AMD EPYC).", "Our DFT code, DD-RSH-CAM single point (12 atoms, 45 k-points): 21 s on 16 vCPUs (AMD EPYC).", "Our DFT code, DD-RSH-CAM's screened stand-in single point with band energies (12 atoms, 45 k-points, bands at 6 k-points): 49 s on 16 vCPUs (AMD EPYC).", "Our DFT code, r²SCAN single point (12 atoms, 4×4×4 k-mesh): 4 s on 4 vCPUs (AMD EPYC 9R45).", "Our DFT code, HSE06 single point with band energies (12 atoms, 45 k-points, bands at 6 k-points): 41 s on 16 vCPUs (AMD EPYC).", "Our DFT code, r²SCAN single point with band energies (12 atoms, 192 k-points, bands at 4 k-points): 10 s on 4 vCPUs (AMD EPYC).", "Our DFT code, r²SCAN DFPT Γ-point phonons, permittivity and Born charges with their ground state (12 atoms, 4×4×4 k-mesh, further k-points of its own for the field's response): 31 s on 4 vCPUs (AMD EPYC 9R45).", "pydefect, finite-size charge corrections, 17 runs: 2 to 3 s each on 4 vCPUs, summing to 40 s.", "Its runs, timed or not, include those on the perfect crystal, and the semilocal search for the defect's structures."]}}